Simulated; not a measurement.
{"formula": "Mg6SeS5", "space_group": "C2/m", "property": "band gap", "method": {"name": "HSE06, without phonons or spin–orbit coupling, but for the values that name the coupling", "program": "dft", "known_error": "In our tests on 150 semiconductors to which it gave 1 to 4 eV, HSE06 missed the measured gap by 0.3 eV on average, and was up to about 1 eV too narrow in ionic ones."}, "notes": ["In our tests on 16 gaps under 4 eV, HSE06 with the coupling was 0.2 eV narrower than measured on average, and it can be 1 eV narrower in an ionic crystal.", "Coordinates of k are in the reciprocal axes of the conventional cell."], "structure": {"cell": {"a": 6.431, "b": 11.138, "c": 6.429, "beta": 109.48}, "sites": [["Mg", "4i", 0.2569, 0, 0.7463], ["Mg", "8j", 0.245, 0.3293, 0.7474], ["Se", "2a", 0, 0, 0], ["S", "2d", 0, 0.5, 0.5], ["S", "4g", 0, 0.3336, 0], ["S", "4h", 0, 0.1667, 0.5]], "relaxed_in": "r²SCAN", "starting_structure": "a calculated one from the Alexandria database"}, "values": {"band_gap_eV": 3.53, "gap_type": "indirect", "valence_top_at": "Γ", "conduction_bottom_at": "zone-boundary point k = (0.5, 0.5, −0.5)", "least_direct_gap_eV": 3.62, "least_direct_gap_at": "zone-boundary point k = (0, 1, 0)", "band_gap_with_spin_orbit_eV": 3.47}, "ground_state": {"method": "r²SCAN", "program": "dft", "energy_above_hull_meV_per_atom": 9, "band_gap_eV": 3.23, "magnetic_order": "none"}, "notes_on_the_results": {"notes": ["The gap with spin–orbit coupling is HSE06's, less the 0.06 eV that the coupling takes from the gap in r²SCAN on this structure."]}, "run_times": {"this_property": ["HSE06 single point with band energies (12 atoms, 3×3×3 k-mesh, bands at 2 k-points): 26 s on 16 vCPUs (Intel Xeon).", "r²SCAN+SOC single point with band energies (12 atoms, 36 k-points, with a search for the band edges): 4.1 min on 16 vCPUs (Intel Xeon).", "Together these used 72 vCPU-minutes.", "Of these, the runs added for a study of the band edges with spin–orbit coupling used 65 vCPU-minutes."]}}